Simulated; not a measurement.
{"formula": "Zn2Sn2SbAs3", "space_group": "C2", "property": "Seebeck coefficient against doping and temperature", "of": {"carriers": "holes"}, "method": {"name": "Boltzmann equation at a constant relaxation time, on HSE06's bands with spin–orbit coupling, as our own script fitted them to its levels and r²SCAN's", "program": "The DFT code and BoltzTraP2 26.3.1", "known_error": "In our tests on five undoped semimetals at 300 K, it had the wrong sign in two, and missed the measured coefficients by 8 to 79 μV/K, while it gave another, Fe₂VAl, a false gap of about 1 eV. In later tests with the DFT code on ScAs and WSi₂, whose bands overlap by over 1 eV, it had the right signs, and missed their small coefficients by up to 7 μV/K. In our tests on 16 doped crystals with gaps under 1 eV in r²SCAN, it missed 66 measured coefficients by 20 μV/K in the median, and nine in ten by under 70."}, "notes": ["BoltzTraP2 interpolated the bands from 383 k-points that symmetry leaves distinct, and misses further points near the edges by about 3 meV.", "Each mass is that of one parabolic band with as many holes and the same conductivity or Seebeck coefficient. Those are of the holes alone, and count the undoped crystal's own among them.", "The values without an axis are for grains of all orientations side by side. In so low a symmetry the axes are the conductivity's principal ones, which are found anew at each doping and temperature.", "While one sign of carrier conducts, the coefficient depends on how the relaxation time changes with energy, and not on its length. The second set of values has scattering in proportion to the density of states, which in doped crystals missed measurements by more, nearly always falling short, and sometimes had the wrong sign.", "Doping only moves the Fermi level in the static crystal's bands, which is crude at 10²¹ per cm³. Phonon drag and polarons are left out, and whether the crystal can be so doped or so heated isn't calculated.", "The remaining notes are on the crystal's structure and ground state.", "The ground state's two gaps alone don't show whether spin–orbit coupling has inverted the bands.", "With spin–orbit coupling a gap in r²SCAN+rVV10 is usually too narrow, unless the bands are inverted, so it needn't be nearer the real one than the gap without."], "caution": "Some of these results are doubtful; see the notes after them.", "structure": {"cell": {"a": 13.328, "b": 5.943, "c": 5.956, "beta": 116.46}, "sites": [["Zn", "4c", 0.1314, 0, 0.8672], ["Sn", "4c", 0.1276, 0.4761, 0.3874], ["Sb", "2a", 0, 0.7682, 0], ["As", "2b", 0, 0.2106, 0.5], ["As", "4c", 0.2498, 0.7372, 0.7707]], "relaxed_in": "r²SCAN+rVV10", "starting_structure": "a calculated one from the Open Quantum Materials Database"}, "values": {"net_doping_per_cm3": [1e+18, 1e+19, 1e+20, 1e+21], "seebeck_coefficient_microvolt_per_K": {"300 K": [344, 176, 78, 32], "600 K": [472, 295, 147, 62], "900 K": [137, 366, 205, 90]}, "seebeck_coefficient_with_scattering_by_density_of_states_microvolt_per_K": {"300 K": [237, 86, 27, 12], "600 K": [195, 182, 64, 23], "900 K": [-296, 96, 103, 34]}, "seebeck_coefficient_by_axis_microvolt_per_K": {"best conducting": {"300 K": [326, 157, 70, 28], "600 K": [453, 274, 135, 56], "900 K": [185, 348, 190, 83]}, "second": {"300 K": [371, 198, 81, 33], "600 K": [488, 310, 152, 64], "900 K": [125, 375, 210, 91]}, "third": {"300 K": [394, 219, 93, 36], "600 K": [508, 336, 169, 69], "900 K": [59, 396, 230, 99]}}, "conductivity_over_relaxation_time_1e18_per_ohm_m_s": {"300 K": [0.12, 1.0, 7.2, 56], "600 K": [0.086, 0.81, 6.9, 56], "900 K": [0.15, 0.72, 6.6, 55]}, "conductivity_over_relaxation_time_by_axis_1e18_per_ohm_m_s": {"best conducting": {"300 K": [0.22, 1.8, 10, 68], "600 K": [0.14, 1.3, 9.7, 67], "900 K": [0.2, 1.1, 9.0, 65]}, "second": {"300 K": [0.085, 0.81, 7.0, 57], "600 K": [0.075, 0.73, 6.7, 56], "900 K": [0.14, 0.68, 6.4, 55]}, "third": {"300 K": [0.037, 0.38, 4.2, 45], "600 K": [0.041, 0.41, 4.2, 44], "900 K": [0.1, 0.43, 4.3, 44]}}, "undoped_seebeck_coefficient_microvolt_per_K": {"300 K": -518, "600 K": -281, "900 K": -192}, "undoped_seebeck_coefficient_with_scattering_by_density_of_states_microvolt_per_K": {"300 K": -780, "600 K": -388, "900 K": -255}, "undoped_seebeck_coefficient_by_axis_microvolt_per_K": {"best conducting": {"300 K": -342, "600 K": -220, "900 K": -154}, "second": {"300 K": -599, "600 K": -299, "900 K": -202}, "third": {"300 K": -718, "600 K": -354, "900 K": -238}}, "undoped_conductivity_over_relaxation_time_1e18_per_ohm_m_s": {"300 K": 8.2e-05, "600 K": 0.022, "900 K": 0.18}, "undoped_conductivity_over_relaxation_time_by_axis_1e18_per_ohm_m_s": {"best conducting": {"300 K": 0.00011, "600 K": 0.027, "900 K": 0.22}, "second": {"300 K": 7.8e-05, "600 K": 0.022, "900 K": 0.18}, "third": {"300 K": 6.2e-05, "600 K": 0.018, "900 K": 0.15}}, "undoped_carriers_of_each_sign_per_cm3": {"300 K": 120000000000000.0, "600 K": 4.1e+16, "900 K": 4.6e+17}, "fermi_level_below_the_valence_band_top_eV": {"300 K": [-0.03, 0.04, 0.17, 0.48], "600 K": [-0.14, -0.02, 0.14, 0.47], "900 K": [-0.27, -0.1, 0.1, 0.46]}, "conductivity_mass_in_electron_masses": {"300 K": [0.24, 0.28, 0.39, 0.5], "600 K": [0.33, 0.35, 0.41, 0.51], "900 K": [0.39, 0.39, 0.43, 0.51]}, "seebeck_mass_in_electron_masses": {"300 K": [0.31, 0.36, 0.59, 1.1], "600 K": [0.46, 0.49, 0.64, 1.1], "900 K": [0.61, 0.62, 0.72, 1.1]}, "highest_power_factor_over_relaxation_time_1e10_W_per_m_K2_s": {"300 K": 5.8, "600 K": 22, "900 K": 44}, "doping_at_that_power_factor_per_cm3": {"300 K": 9e+20, "600 K": 1e+21, "900 K": 1e+21}, "seebeck_coefficient_at_that_power_factor_microvolt_per_K": {"300 K": 33, "600 K": 62, "900 K": 90}, "with_a_coefficient_of_at_least_100_microvolt_per_K": {"highest_power_factor_over_relaxation_time_1e10_W_per_m_K2_s": {"300 K": 3.9, "600 K": 18, "900 K": 44}, "doping_at_that_power_factor_per_cm3": {"300 K": 5e+19, "600 K": 3e+20, "900 K": 8e+20}, "seebeck_coefficient_at_that_power_factor_microvolt_per_K": {"300 K": 101, "600 K": 101, "900 K": 101}}, "gap_of_these_bands_eV": 0.46}, "ground_state": {"method": "r²SCAN+rVV10", "program": "dft", "energy_above_hull_meV_per_atom": 14, "magnetic_order": "none"}, "notes_on_the_results": {"notes": ["The bands are r²SCAN's, corrected by a fit to HSE06's own levels at 59 k-points. Near the edges the fit misses a point that is left out of it by about 4 meV, on average.", "The bands have a gap of 0.46 eV, against a gap of 0.09 eV in r²SCAN with spin–orbit coupling. HSE06 was made self-consistent on a thin k-mesh, which can widen a narrow gap by about 0.05 eV.", "Within 0.3 eV of their top, the valence bands have maxima at Γ (one valley).", "The undoped crystal's own electrons and holes change the coefficient by 10 μV/K or more up to 10¹⁸ per cm³ at 600 K and up to 10¹⁹ at 900 K, and the second set's often at heavier doping and lower temperature too. Those values hang on the gap, and on giving electrons and holes the same relaxation time.", "The undoped values hang on the gap, and the coefficient above all on the assumption that electrons and holes have the same relaxation time. At 300 and 600 K they hold only for a perfect crystal, since a real one's defects can outnumber so few carriers.", "The highest power factor is sought among the dopings of 10¹⁷ to 10²¹ per cm³ that give the coefficient the carriers' own sign, and leave the Fermi level within 0.5 eV of the gap. At 600 and 900 K it is still rising at one of those limits. At 300, 600 and 900 K its coefficient is under 100 μV/K in size, so the carriers' own conduction of heat would leave a poor thermoelectric.", "The remaining notes are on the crystal's structure and ground state.", "In r²SCAN+rVV10, a gap as narrow as this crystal's is often half the real one, or less."]}, "run_times": {"this_property": ["r²SCAN single point, 2 runs (8 atoms): 10 s (48 k-points) and 29 s (200 k-points) on 4 vCPUs (Intel Xeon).", "r²SCAN single point with band energies, 2 runs (8 atoms, 128 k-points): 18 s (bands at 5 k-points) and 49 s (bands at 194 k-points) on 4 vCPUs (Intel Xeon).", "r²SCAN single point with band energies (8 atoms, 128 k-points, bands at 5 k-points): 3 s on one H100 GPU.", "r²SCAN+SOC single point with band energies, 8 runs (8 atoms, 96 k-points): from 18 s (bands at 7 k-points) to 49 s (bands at 79 k-points) on 16 vCPUs (AMD EPYC), summing to 4.5 min.", "Gaussian-process model of a hybrid's correction to the bands, 4 runs: 2 to 3 s each on 4 vCPUs (AMD EPYC), summing to 10 s.", "HSE06+SOC single point with band energies, 3 runs (8 atoms, 16 k-points, light settings): from 3.4 min (bands at 16 k-points) to 4.5 min (bands at 20 k-points) on 16 vCPUs (AMD EPYC), summing to 12 min.", "BoltzTraP2, band interpolation and Boltzmann transport (8 atoms, 14 bands, 383 irreducible k-points): 27 s on 4 vCPUs (AMD EPYC).", "BoltzTraP2, band interpolation and search for valleys (8 atoms, 14 bands, 383 irreducible k-points): 26 s on 4 vCPUs (AMD EPYC).", "Together these used 4.5 vCPU-hours and 3 s of an H100."]}}